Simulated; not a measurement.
{"material": "amorphous SiO₂/largely crystalline HfO₂ with an oxide layer of 75% P and 25% La", "family": "dipole layers between amorphous silica and largely crystalline hafnia", "design": {"dopant": "La", "codopant": "P", "share": 75}, "added_cations_1e14_per_cm2": {"La": 1.81, "P": 5.44}, "method": "Learned potentials made this structure. NEP89 quenched the two films, and PET-MAD relaxed them, and then, with every mass set to 25 u, melted the middle of the stack at 5000 K, held it at 3200 K for 4.5 ps, cooled it to 1400 K in 9 ps and then to 100 K, and relaxed it. r²SCAN at 500 eV (PAW, Γ point, dipole correction) then relaxed it for up to 12 steps, towards 0.12 eV/Å. Atoms tagged 0 stayed where the potentials put them, and those tagged 2 moved as one body. The undoped stacks' and crystalline oxides' values were calculated beforehand in the DFT code, with the same PAW files. A threshold shift is the vacuum step of a blank, which is the same stack with a layer of HfO₂, less this stack's. In trials with P alone, no chain of bonds joined the silica to the hafnia in 3 of 16 cells. The shift of such a cell is that of two separate faces with the oxide between them, and not of a bonded gate stack.", "check_against_measurements": "This method missed its check: for six elements, differences between mean shifts were 0.32 V off, where 0.25 was allowed and predicting no change gives 0.44. That supports a large change's direction, and not its size. The other quantities are unchecked. No measured shift was compared for P.", "limits": "There is no silicon channel, gate metal or fixed charge, and the layer was put at the interface by hand. The potentials have no explicit long-range electrostatics. PET-MAD's energies favour large dipoles more than r²SCAN's do, so it probably exaggerates differences between layers. The slab's free faces can set its gap. The melt's height is fixed by an assumed volume for each oxide, which the added thickness mostly repeats.", "note": "This is one small glass. Its step scatters from glass to glass by 0.6 to 1.2 V, depending on the layer, so only the mean of many is a prediction. A state's shares are as the DFT code divides it among the atoms, and another division would give other shares.", "zero_of_the_shifts": "The blank only adds HfO₂ to HfO₂, which should shift nothing, yet its vacuum step lies 0.26 ± 0.05 V from that of the stack with no layer, for an unknown cause. So the zero of these shifts is unsure by about that much, and those from the blank were mostly more negative than the measured ones.", "threshold_shift_of_all_cells_V": {"mean": -0.51, "standard_error": 0.103, "cells": 127, "mean_from_the_stack_with_no_layer": -0.246}, "r2SCAN": {"vacuum_step_hafnia_less_silica_eV": -1.352, "slab_gap_eV": 4.248, "highest_filled_state_shares": {"O": 0.93, "Si": 0.03, "Hf": 0.01, "P": 0.0, "La": 0.03}, "lowest_empty_state_shares": {"O": 0.4, "Si": 0.0, "Hf": 0.6, "P": 0.0, "La": 0.0}, "threshold_shift_V": 0.384, "largest_force_left_eV_per_angstrom": 0.091, "dopants": {"La": {"effective_coordination_number": 5.23, "oxygen_bond_angstrom": 2.391, "share_of_its_oxygens_on_Si": 0.27, "share_of_its_oxygens_on_Hf": 0.27}, "P": {"effective_coordination_number": 3.9, "oxygen_bond_angstrom": 1.535, "share_of_its_oxygens_on_Si": 0.35, "share_of_its_oxygens_on_Hf": 0.35}}, "Si_O_Si_bridges": 42, "oxygens_on_one_Si": 12, "O_O_bonds": 0}, "structure_from_the_learned_potentials": {"cell_angstrom": [10.5, 10.5, 30.0], "elements": "O O O Si O O Si O O Si Si Si O O Si Si O Si O Si O Si Si Si O O Si O Si O O O Si Si O O Si O O Si O O Si O O O O O O O O O O Si O Si Si O O Si O O O O O O O O Si O O O O Hf Hf O O O O O O O O Hf Hf O O Hf O O O Hf O O O O Hf Hf O O O O Hf O Hf O O O Hf O Hf Hf O O O O O Hf Hf Hf O O O Hf Hf O O Hf O Hf O O O Hf O Hf O O O O Hf O Hf O O O P O O La O La P P O O O P O O P O O O O O O O O P", "tags": "01101111001111000100001000001101110101111011110100001100111001111000101021211221222121121211111111222211122221221211122112212211122222112112221111111111111111111111111111", "positions_angstrom": [[9.99, 1.163, 5.339], [6.777, 1.629, 10.725], [5.062, 7.436, 16.069], [6.334, 0.602, 7.129], [10.08, 8.312, 9.315], [6.249, 5.201, 14.988], [7.027, 3.208, 11.288], [0.389, 9.557, 11.319], [8.33, 4.993, 7.832], [7.31, 4.896, 9.096], [0.021, 1.731, 9.238], [4.45, 8.607, 9.946], [8.136, 9.62, 10.754], [0.014, 2.974, 10.27], [10.016, 8.405, 7.72], [2.273, 7.023, 6.949], [2.165, 5.665, 6.051], [6.232, 6.172, 11.158], [5.89, 4.426, 8.416], [10.462, 2.546, 6.129], [2.137, 4.033, 8.121], [7.879, 7.685, 5.906], [3.208, 3.681, 11.76], [8.198, 4.75, 6.215], [9.816, 9.944, 7.219], [5.176, 10.099, 6.577], [4.969, 8.501, 6.799], [7.59, 0.715, 6.111], [5.458, 0.474, 14.672], [7.131, 6.321, 9.81], [8.616, 7.689, 7.344], [3.975, 2.274, 11.386], [0.361, 4.28, 11.127], [9.566, 8.814, 10.757], [2.608, 6.528, 8.474], [7.94, 3.786, 10.065], [9.007, 10.452, 5.894], [1.593, 3.739, 12.04], [3.351, 4.675, 10.446], [7.664, 0.488, 9.917], [2.621, 0.175, 11.786], [3.49, 7.952, 6.355], [5.197, 5.791, 16.005], [7.384, 6.338, 12.373], [9.112, 1.046, 9.538], [4.823, 0.549, 13.183], [8.546, 9.016, 5.142], [7.677, 3.136, 12.707], [6.987, 0.029, 8.494], [0.841, 7.789, 6.999], [8.214, 6.169, 5.372], [1.482, 3.083, 5.768], [5.067, 7.348, 10.93], [4.165, 0.657, 11.724], [6.249, 7.796, 6.061], [5.566, 3.624, 7.017], [2.296, 5.164, 9.289], [5.889, 4.543, 11.306], [1.264, 0.678, 9.505], [2.477, 4.132, 6.536], [10.492, 2.224, 7.711], [6.672, 1.427, 14.908], [4.9, 10.069, 10.659], [2.788, 8.875, 9.943], [3.789, 4.158, 13.249], [5.664, 2.043, 7.329], [4.088, 3.887, 6.388], [4.992, 8.235, 8.388], [1.762, 10.035, 10.583], [6.736, 4.058, 5.968], [0.897, 5.404, 10.086], [9.41, 3.754, 5.785], [3.516, 0.376, 22.844], [8.956, 0.348, 20.724], [2.103, 5.633, 23.329], [10.145, 2.065, 20.455], [2.406, 9.071, 21.191], [8.724, 2.134, 24.808], [8.726, 9.13, 24.81], [2.37, 5.675, 21.209], [0.988, 0.383, 23.043], [6.239, 3.884, 23.044], [0.666, 9.134, 24.855], [6.43, 5.806, 19.17], [10.02, 0.382, 24.436], [2.35, 2.146, 21.152], [4.866, 9.133, 21.033], [2.104, 9.133, 23.329], [2.18, 3.982, 19.271], [8.725, 5.634, 24.811], [2.104, 0.336, 19.401], [8.808, 3.84, 20.671], [7.628, 5.661, 21.117], [5.519, 2.366, 17.435], [4.88, 5.392, 20.502], [10.305, 7.415, 19.1], [3.806, 7.353, 20.705], [6.288, 1.976, 19.332], [8.767, 7.377, 22.851], [3.474, 9.131, 24.802], [8.768, 0.378, 22.852], [0.665, 2.134, 24.856], [1.099, 9.009, 19.576], [5.151, 7.466, 19.2], [1.071, 5.734, 19.443], [6.24, 0.385, 23.043], [3.514, 3.88, 22.845], [0.986, 3.883, 23.041], [4.767, 7.383, 24.43], [10.124, 5.534, 20.819], [7.356, 9.134, 23.336], [2.102, 2.134, 23.328], [7.611, 9.132, 21.17], [5.913, 2.133, 24.857], [5.473, 5.288, 17.509], [7.267, 3.814, 19.31], [7.657, 2.103, 21.207], [4.767, 0.382, 24.429], [10.02, 3.882, 24.435], [1.249, 2.157, 19.133], [9.967, 10.282, 18.925], [0.989, 7.382, 23.042], [6.24, 7.384, 23.045], [3.549, 3.905, 20.801], [4.767, 3.883, 24.43], [5.914, 5.633, 24.858], [7.536, 0.418, 19.274], [6.251, 9.17, 19.484], [7.644, 7.503, 19.169], [7.354, 2.134, 23.335], [3.472, 2.131, 24.799], [3.474, 5.634, 24.8], [0.667, 5.632, 24.855], [10.019, 7.382, 24.435], [0.957, 9.314, 17.368], [8.961, 7.384, 20.716], [3.516, 7.379, 22.844], [4.993, 0.322, 19.217], [10.17, 9.114, 21.053], [8.764, 3.881, 22.852], [7.355, 5.634, 23.337], [5.914, 9.135, 24.857], [3.666, 0.368, 20.725], [0.49, 5.535, 17.317], [5.825, 9.394, 14.859], [9.638, 5.052, 11.954], [10.388, 10.46, 17.401], [3.663, 5.465, 15.412], [8.524, 5.525, 17.537], [7.62, 3.441, 14.936], [4.307, 0.742, 15.874], [9.583, 7.577, 16.556], [6.187, 8.507, 16.083], [8.947, 6.331, 12.598], [2.344, 7.341, 19.262], [10.055, 3.891, 18.798], [9.436, 7.526, 11.746], [9.74, 4.588, 17.406], [3.002, 2.165, 17.562], [1.8, 3.799, 14.871], [3.206, 4.138, 14.739], [9.292, 6.42, 14.038], [6.178, 9.296, 17.363], [9.302, 10.059, 16.447], [0.412, 1.39, 17.38], [7.503, 7.829, 15.809], [4.847, 2.351, 20.663], [9.579, 3.602, 16.298], [4.219, 3.111, 15.47], [4.201, 2.07, 16.696]]}, "structure_after_r2SCAN": {"cell_angstrom": [10.5, 10.5, 30.0], "elements": "O O O Si O O Si O O Si Si Si O O Si Si O Si O Si O Si Si Si O O Si O Si O O O Si Si O O Si O O Si O O Si O O O O O O O O O O Si O Si Si O O Si O O O O O O O O Si O O O O Hf Hf O O O O O O O O Hf Hf O O Hf O O O Hf O O O O Hf Hf O O O O Hf O Hf O O O Hf O Hf Hf O O O O O Hf Hf Hf O O O Hf Hf O O Hf O Hf O O O Hf O Hf O O O O Hf O Hf O O O P O O La O La P P O O O P O O P O O O O O O O O P", "tags": "01101111001111000100001000001101110101111011110100001100111001111000101021211221222121121211111111222211122221221211122112212211122222112112221111111111111111111111111111", "positions_angstrom": [[9.99, 1.163, 5.339], [6.784, 1.616, 10.715], [4.909, 7.27, 15.74], [6.334, 0.602, 7.129], [10.09, 8.318, 9.309], [6.039, 5.093, 14.53], [7.021, 3.201, 11.277], [0.377, 9.553, 11.322], [8.33, 4.993, 7.832], [7.31, 4.896, 9.096], [0.013, 1.69, 9.221], [4.427, 8.576, 9.923], [8.12, 9.596, 10.754], [-0.031, 2.944, 10.223], [10.016, 8.405, 7.72], [2.273, 7.023, 6.949], [2.165, 5.665, 6.051], [6.214, 6.161, 11.142], [5.89, 4.426, 8.416], [10.462, 2.546, 6.129], [2.137, 4.033, 8.121], [7.879, 7.685, 5.906], [3.172, 3.622, 11.629], [8.198, 4.75, 6.215], [9.816, 9.944, 7.219], [5.176, 10.099, 6.577], [4.969, 8.501, 6.799], [7.59, 0.715, 6.111], [5.528, 0.287, 14.443], [7.126, 6.323, 9.801], [8.616, 7.689, 7.344], [3.924, 2.238, 11.172], [0.326, 4.251, 11.056], [9.559, 8.812, 10.748], [2.608, 6.528, 8.474], [7.931, 3.768, 10.047], [9.007, 10.452, 5.894], [1.57, 3.702, 11.939], [3.349, 4.697, 10.4], [7.662, 0.467, 9.919], [2.632, 0.145, 11.754], [3.49, 7.952, 6.355], [5.081, 5.632, 15.65], [7.389, 6.355, 12.332], [9.122, 0.982, 9.524], [4.894, 0.609, 12.998], [8.546, 9.016, 5.142], [7.655, 3.141, 12.701], [6.987, 0.029, 8.494], [0.841, 7.789, 6.999], [8.214, 6.169, 5.372], [1.482, 3.083, 5.768], [5.046, 7.332, 10.918], [4.16, 0.651, 11.586], [6.249, 7.796, 6.061], [5.566, 3.624, 7.017], [2.276, 5.17, 9.27], [5.886, 4.536, 11.272], [1.266, 0.651, 9.486], [2.477, 4.132, 6.536], [10.492, 2.224, 7.711], [6.78, 1.143, 14.787], [4.888, 10.056, 10.547], [2.765, 8.834, 9.935], [3.757, 4.015, 13.117], [5.664, 2.043, 7.329], [4.088, 3.887, 6.388], [4.992, 8.235, 8.388], [1.749, 10.006, 10.57], [6.736, 4.058, 5.968], [0.863, 5.39, 10.034], [9.41, 3.754, 5.785], [3.487, 0.079, 22.416], [8.952, 0.045, 20.297], [2.075, 5.336, 22.901], [10.104, 1.777, 20.026], [2.375, 8.765, 20.764], [8.695, 1.837, 24.381], [8.697, 8.833, 24.382], [2.333, 5.385, 20.784], [0.96, 0.086, 22.616], [6.211, 3.587, 22.616], [0.638, 8.837, 24.428], [6.416, 5.522, 18.785], [9.991, 0.085, 24.008], [2.307, 1.86, 20.721], [4.83, 8.844, 20.614], [2.076, 8.835, 22.901], [2.157, 3.702, 18.854], [8.696, 5.337, 24.383], [2.075, 0.036, 18.992], [8.814, 3.543, 20.242], [7.598, 5.383, 20.695], [5.525, 2.162, 17.157], [4.846, 5.093, 20.084], [10.286, 7.115, 18.698], [3.768, 7.063, 20.282], [6.295, 1.689, 19.026], [8.739, 7.08, 22.424], [3.446, 8.833, 24.374], [8.739, 0.081, 22.425], [0.637, 1.836, 24.429], [1.081, 8.714, 19.139], [5.141, 7.172, 18.806], [1.048, 5.441, 19.004], [6.212, 0.088, 22.616], [3.486, 3.583, 22.418], [0.958, 3.586, 22.613], [4.739, 7.086, 24.003], [10.098, 5.225, 20.389], [7.327, 8.837, 22.909], [2.074, 1.837, 22.9], [7.588, 8.819, 20.745], [5.885, 1.836, 24.429], [5.511, 5.048, 17.093], [7.272, 3.53, 18.898], [7.627, 1.811, 20.789], [4.738, 0.085, 24.001], [9.991, 3.585, 24.007], [1.241, 1.875, 18.707], [9.937, 9.984, 18.494], [0.96, 7.085, 22.615], [6.212, 7.087, 22.618], [3.515, 3.616, 20.383], [4.739, 3.585, 24.002], [5.886, 5.335, 24.43], [7.523, 0.12, 18.876], [6.225, 8.885, 19.074], [7.644, 7.204, 18.719], [7.326, 1.837, 22.908], [3.444, 1.834, 24.371], [3.446, 5.337, 24.373], [0.639, 5.334, 24.428], [9.991, 7.085, 24.007], [0.94, 9.022, 16.954], [8.936, 7.094, 20.293], [3.488, 7.081, 22.416], [4.988, 0.059, 18.839], [10.153, 8.824, 20.629], [8.736, 3.584, 22.425], [7.326, 5.336, 22.91], [5.885, 8.838, 24.429], [3.633, 0.077, 20.307], [0.492, 5.265, 16.878], [5.773, 9.168, 14.475], [9.594, 5.017, 11.856], [10.378, 10.174, 16.976], [3.499, 5.228, 15.282], [8.513, 5.165, 17.017], [7.389, 3.303, 14.939], [4.34, 0.505, 15.617], [9.502, 7.321, 16.207], [6.102, 8.272, 15.708], [8.941, 6.29, 12.505], [2.329, 7.047, 18.828], [10.056, 3.608, 18.345], [9.457, 7.493, 11.696], [9.778, 4.284, 16.933], [3.014, 1.883, 17.281], [1.782, 3.426, 14.706], [3.147, 3.89, 14.572], [9.356, 6.348, 13.93], [6.134, 9.078, 16.977], [9.289, 9.793, 16.024], [0.428, 1.091, 16.965], [7.377, 7.526, 15.452], [4.811, 2.06, 20.304], [9.634, 3.28, 15.845], [4.242, 2.894, 15.234], [4.219, 1.823, 16.424]]}, "run_times": ["melt and quench of 2 cells with the learned potential PET-MAD, 64 runs (170 atoms): 2,454 to 5,757 s each on 4 vCPUs (AMD EPYC, Intel Xeon).", "r²SCAN relaxation, 128 runs (170 atoms): 108 to 1,222 s each on 16 vCPUs (AMD EPYC, Intel Xeon).", "HSE06 single point, 4 runs (170 atoms): 408 to 921 s each on 16 vCPUs (AMD EPYC, Intel Xeon)."]}